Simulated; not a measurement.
{"formula": "Y2TiSnO7", "space_group": "Imma", "property": "spin–orbit splittings at the band edges", "method": {"name": "r²SCAN with spin–orbit coupling", "program": "dft", "known_error": "In our tests on 11 semiconductors with no atom heavier than tellurium, r²SCAN's split-off energies were typically 5% under the measured ones (in Carrier and Wei, arXiv:cond-mat/0403409), while its gaps are usually too narrow, and its spin splittings have had only one test against measurement (Sakano et al., arXiv:1205.3005)."}, "notes": ["The bands, and so the gap, were made self-consistent with spin–orbit coupling, with no atom moved.", "The crystal has an inversion, which with time reversal keeps every level twofold, so no band's spins are split.", "Coordinates of k are in the reciprocal axes of the conventional cell.", "The remaining notes are on the crystal's structure and ground state.", "In a wide-gap oxide of Ti, V, Nb, Ta, Mo or W, the gap in r²SCAN is typically 0 to 15% below the measured edge of absorption, by our tests."], "values": {"r²SCAN_gap_without_the_coupling_eV": 3.39, "r²SCAN_gap_with_the_coupling_eV": 3.39, "valence_top_at": "zone-boundary point k = (0, 0, 1)", "conduction_bottom_at": "Γ", "valence_spin_splitting_meV": 0, "valence_spin_splitting_coefficient_α_eV_Å": 0, "conduction_spin_splitting_meV": 0, "conduction_spin_splitting_coefficient_α_eV_Å": 0}, "structure": {"cell": {"a": 7.226, "b": 7.263, "c": 10.255}, "sites": [["Y", "4a", 0, 0, 0], ["Y", "4c", 0.25, 0.25, 0.25], ["Ti", "4b", 0, 0, 0.5], ["Sn", "4d", 0.25, 0.25, 0.75], ["O", "4e", 0, 0.25, 0.1265], ["O", "4e", 0, 0.25, 0.4303], ["O", "4e", 0, 0.25, 0.8435], ["O", "16j", 0.2039, 0.0354, 0.6246]], "relaxed_in": "r²SCAN", "starting_structure": "a calculated one from the Materials Project"}, "ground_state": {"method": "r²SCAN", "program": "dft", "energy_above_hull_meV_per_atom": 10, "magnetic_order": "none"}, "notes_on_the_results": {"notes": ["Without the coupling, neither edge is a threefold level that lies clear of the other bands, so no split-off energy is given."]}, "run_times": {"this_property": ["r²SCAN+SOC single point with band energies (22 atoms, 48 k-points, with a search for the band edges over many further k-points): 30 s on 16 vCPUs (AMD EPYC)."]}}